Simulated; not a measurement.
{"formula": "Li11Nb12O36", "space_group": "P1", "property": "band gap and magnetic moments under pressure", "method": {"name": "r²SCAN, from cells of slightly less and more volume with the shape and atoms relaxed, at 0 K", "program": "dft", "known_error": "In our tests of r²SCAN on nine mostly stiff crystals without moments, the gap's dE/d ln V was on average 1.0 eV from the measured one and its dE/dP 7 meV per GPa, though a soft crystal's error per GPa can be many times that, and those tests say nothing of a magnet's slopes."}, "notes": ["The remaining notes are on the crystal's structure and ground state.", "Where the moments lie on non-metals, the gap in r²SCAN can be far narrower than a hybrid functional's.", "r²SCAN can choose the wrong magnetic order, or give one to a crystal that really has none."], "caution": "The crystal's structure or ground state is in some doubt; see the notes after the results.", "values": {"gap_slope_with_pressure_meV_per_GPa": null, "gap_slope_with_log_volume_eV": null, "least_direct_gap_slope_with_log_volume_eV": null, "log_moment_slope_with_log_volume": null, "hydrostatic_bulk_modulus_GPa": null}, "structure": {"cell": {"a": 5.169, "b": 5.494, "c": 25.488, "alpha": 86.64, "beta": 90.07, "gamma": 62.09}, "sites": [["Li", "1a", 0, 0, 0], ["Li", "1a", -0.0077, 0.005, 0.5006], ["Li", "1a", -0.0035, 1.002, 0.7509], ["Li", "1a", 0.1273, 0.7815, 0.2389], ["Li", "1a", 0.3279, 0.3345, 0.8339], ["Li", "1a", 0.3283, 0.3373, 0.5845], ["Li", "1a", 0.3366, 0.3385, 0.0834], ["Li", "1a", 0.3289, 0.3378, 0.3347], ["Li", "1a", 0.6601, 0.6698, 0.6676], ["Li", "1a", 0.6654, 0.667, 0.9177], ["Li", "1a", 0.6614, 0.6739, 0.4191], ["Nb", "1a", 0.0679, 0.9153, 0.1189], ["Nb", "1a", 0.0391, 0.9147, 0.8707], ["Nb", "1a", 0.0379, 0.9179, 0.6211], ["Nb", "1a", 0.0353, 0.9205, 0.3705], ["Nb", "1a", 0.3695, 0.2504, 0.7042], ["Nb", "1a", 0.3803, 0.247, 0.9535], ["Nb", "1a", 0.3698, 0.2531, 0.4547], ["Nb", "1a", 0.441, 0.2099, 0.2034], ["Nb", "1a", 0.7114, 0.5777, 0.2905], ["Nb", "1a", 0.7245, 0.5789, 0.0382], ["Nb", "1a", 0.7064, 0.5826, 0.7875], ["Nb", "1a", 0.7011, 0.5855, 0.5378], ["O", "1a", 0.1038, 0.5398, 0.4077], ["O", "1a", 0.1074, 0.5306, 0.9065], ["O", "1a", 0.1478, 0.3149, 0.0137], ["O", "1a", 0.1419, 0.3235, 0.5143], ["O", "1a", 0.1962, -0.0075, 0.4305], ["O", "1a", 0.1977, -0.0152, 0.9304], ["O", "1a", 0.2908, 0.0797, 0.1381], ["O", "1a", 0.2815, 0.0712, 0.6385], ["O", "1a", 0.3061, 0.74, 0.5552], ["O", "1a", 0.321, 0.7363, 0.0573], ["O", "1a", 0.3262, 0.5366, 0.1617], ["O", "1a", 0.3548, 0.5339, 0.6568], ["O", "1a", 0.4491, 0.8699, 0.2427], ["O", "1a", 0.4384, 0.866, 0.7401], ["O", "1a", 0.4804, 0.6593, 0.3495], ["O", "1a", 0.4769, 0.6535, 0.8472], ["O", "1a", 0.5302, 0.3202, 0.7639], ["O", "1a", 0.5159, 0.3462, 0.2652], ["O", "1a", 0.6152, 0.405, 0.4723], ["O", "1a", 0.6174, 0.4018, 0.9716], ["O", "1a", 0.6419, 0.0695, 0.888], ["O", "1a", 0.6421, 0.0775, 0.3884], ["O", "1a", 0.6928, 0.8642, 0.9889], ["O", "1a", 0.6875, 0.8683, 0.4902], ["O", "1a", 0.7774, 0.2013, 0.0748], ["O", "1a", 0.77, 0.2019, 0.5738], ["O", "1a", 0.8089, -0.0117, 0.6807], ["O", "1a", 0.8373, -0.0064, 0.1827], ["O", "1a", 0.8624, 0.6556, 0.5975], ["O", "1a", 0.8828, 0.6614, 0.0935], ["O", "1a", 0.9568, 0.7378, 0.3061], ["O", "1a", 0.9496, 0.7358, 0.8049], ["O", "1a", 0.9743, 0.4039, 0.7217], ["O", "1a", 1.0038, 0.3891, 0.2272], ["O", "1a", 1.0271, 0.2096, 0.3246], ["O", "1a", 1.023, 0.1985, 0.8232]], "relaxed_in": "r²SCAN", "starting_structure": "a calculated one from the Materials Project"}, "ground_state": {"method": "r²SCAN", "program": "dft", "energy_above_hull_meV_per_atom": 29, "band_gap_eV": 1.08, "magnetic_order": "ferromagnetic", "kind_of_order_is_decided_in_this_method": false}, "notes_on_the_results": {"notes": ["Under pressure the structure rearranges, with atoms moving by up to 1.04 Å, so the numbers that follow may be far off, and don't count as results. With 2% less and more volume (steps of 0.02 in ln V), and the shape and atoms relaxed, in the same magnetic order, the pressure changes by +2.33 and −2.08 GPa, which is a bulk modulus of 110 GPa. Each 1% of volume changes a by 0.37%, b by 0.27% and c by 0.37%, and the angles too. The r²SCAN gap changes by −7 meV when squeezed and by −63 meV when stretched. Those make no single slope. The squeezed side alone gives a dE/d ln V of 0.33 eV and the stretched side −3.17, and neither counts as a result. The least direct gap changes by −10 meV when squeezed and by −111 meV when stretched. Those make no single slope. The squeezed side alone gives a dE/d ln V of 0.52 eV and the stretched side −5.57, and neither counts as a result. The moments are too weak for a slope, at 0.020 μB per atom. From the squeezed cell to the stretched one, the integral of the spin density's size is 0.020, 0.020 and 0.020 μB per atom.", "The remaining notes are on the crystal's structure and ground state.", "The crystal's relaxation moved far from the starting structure.", "The magnetic order is undecided, since the lowest states are too close to rank with confidence."]}, "run_times": {"this_property": ["r²SCAN relaxation in a fixed cell, 11 runs (59 atoms, 70 k-points, spin-polarised): from 5.8 min (5 steps) to 28 min (19 steps) on 16 vCPUs (AMD EPYC), summing to 3.1 h.", "r²SCAN single point with band energies, 3 runs (59 atoms, 70 k-points, spin-polarised): from 2.4 min to 3.4 min (both of those: bands at 37 k-points) on 16 vCPUs (AMD EPYC), summing to 8.9 min.", "Together these used 52 vCPU-hours."]}}